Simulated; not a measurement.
{"material": "amorphous Mg₀.₆Al₀.₄O₁.₂ on Si", "family": "amorphous insulators on silicon, germanium and other cubic channels", "design": {"channel": "Si", "host": "Mg", "guest": "Al", "share": 0.4, "nitrogen": 0}, "what": "one periodic stack of amorphous Mg₀.₆Al₀.₄O₁.₂ and Si(001), with two interfaces", "formula": "Al26Mg39O94Si88", "method": "A stack is periodic, with two abrupt interfaces on Si(001), and has no native oxide, interlayer, hydrogen or fixed charge. The insulator has just enough extra anions to take the electrons of the faces' cut bonds. The insulator was melted and quenched between the faces by the learned potential PET-MAD, with every mass set to 25 u, under restraints that keep the channel whole, its back bonds free of anions, the anions apart and the film unpolarised. Then r²SCAN relaxed it for up to about eight steps at one k-point, with the channel's inner planes held, and lined up the two sides by the potentials at their atoms. The insulator's edges are medians over 6 cells of the glass alone, which PET-MAD quenched and r²SCAN relaxed. They are from PBE0 with 1/ε∞ of exact exchange, in one snapshot of PET-MAD's zero-point and 300 K vibrations. The channel's edges are HSE06's at r²SCAN's lattice, with the valence edge raised as spin–orbit coupling raises r²SCAN's. The code is our DFT code, but for the channel's lattice and spin–orbit shift and the glass's ε∞, which are VASP's.", "check_against_measurements": {"summary": "This method failed its check, against internal photoemission from one group on 12 channels and photoemission from seven groups on silicon. Between channels, a change in the insulator's conduction edge over the channel's valence edge was 0.68 eV off (root mean square), where 0.5 was allowed and predicting no change gives 0.70. A change of insulator was 0.69 eV off for electrons, against 0.64, and 0.87 for holes, against 0.92. Without silica, both were about twice as far off as predicting no change. Against internal photoemission, the conduction edges of insulators other than silica lay 0.5 eV too low on silicon, on average, and 0.5 eV too high on germanium. Barriers for holes were 0.7 eV too high on average, and Al₂O₃'s and HfO₂'s on silicon 0.9 to 2.3 eV too high. Nine of the alloy channels weren't compared, SiGe among them. The channel's gap, which the barrier for electrons subtracts, is unchecked, as are the density, the permittivity and the bonds.", "properties": {}}, "caveats": ["The potential feels no long-range field, and it sets where the ions near the interface end up, and so the interface's dipole. Melting eight pairs again in r²SCAN moved their mean barriers by up to 0.7 eV, and the standard errors leave that out.", "A stack has a gap if r²SCAN gives it over 0.3 eV at its one k-point. The others are averaged in, and the mean is unsound if they are the majority.", "By our own rule, a cell is partly crystallised if its cations' strongest Bragg peak is over half a perfect crystal's. Glassy ones have 0.15 to 0.4 of it, and some lie between.", "The hybrid's gaps of these glasses can miss those of real films by about 2 eV either way. Silica's is 9.9 eV against a measured 8.9 (Afanas'ev and Stesmans, 2000)."], "against_photoemission": "This very pair wasn't compared. In the check's MgO on Si, the insulator's conduction edge over the channel's valence edge is 0.80 eV below one group's measured value, and the barrier for holes is 0.31 eV above what follows from that group's gap of the insulator. This design may miss by another amount.", "this_stack": {"electron_barrier_ev": 0.825, "hole_barrier_ev": 4.457, "r2scan_gap_at_one_k_point_ev": 1.213}, "mean_of_all_stacks": {"electron_barrier_ev": 1.496, "hole_barrier_ev": 3.786, "percent_with_a_gap": 90.0}, "partly_crystallised": false, "strongest_bragg_peak_of_the_cations": 0.173, "mean_atom_of_the_channel_faces": {"bonds_to_insulator_anions": 1.938, "bonds_to_insulator_cations": 0.188, "bonds_along_the_face": 0.0, "share_with_under_four_bonds": 0.125}, "largest_force_left_ev_angstrom": 0.066, "quench_ps": 13.8, "structure_from_learned_potential": {"lattice_angstrom": [[10.88, 0.0, 0.0], [0.0, 10.88, 0.0], [0.0, 0.0, 31.719]], "sites_fractional": [["Si", 0.0172, 0.0281, 0.4331], ["Si", 0.2483, 0.2252, 0.4262], ["Si", 0.9916, 0.4852, 0.4307], ["Si", 0.2777, 0.793, 0.4352], ["Si", 0.4872, 0.9956, 0.4284], ["Si", 0.7669, 0.2932, 0.4357], ["Si", 0.5176, 0.5061, 0.43], ["Si", 0.7285, 0.7182, 0.4266], ["Si", 0.131, 0.3742, 0.3882], ["Si", 0.3793, 0.1199, 0.3813], ["Si", 0.1249, 0.881, 0.3898], ["Si", 0.3753, 0.6322, 0.3924], ["Si", 0.6277, 0.3766, 0.3851], ["Si", 0.8703, 0.1351, 0.3924], ["Si", 0.6232, 0.8725, 0.388], ["Si", 0.8814, 0.6229, 0.386], ["Si", 0.9992, 0.2508, 0.3451], ["Si", 0.2459, 0.9979, 0.3421], ["Si", 0.0038, 0.7535, 0.3447], ["Si", 0.2536, 0.5047, 0.346], ["Si", 0.5035, 0.2517, 0.3423], ["Si", 0.7519, 0.0022, 0.3465], ["Si", 0.4981, 0.7494, 0.3444], ["Si", 0.753, 0.5014, 0.3425], ["Si", 0.125, 0.125, 0.3001], ["Si", 0.375, 0.375, 0.3001], ["Si", 0.125, 0.625, 0.3001], ["Si", 0.375, 0.875, 0.3001], ["Si", 0.625, 0.125, 0.3001], ["Si", 0.875, 0.375, 0.3001], ["Si", 0.625, 0.625, 0.3001], ["Si", 0.875, 0.875, 0.3001], ["Si", 0.0, 0.0, 0.2572], ["Si", 0.25, 0.25, 0.2572], ["Si", 0.0, 0.5, 0.2572], ["Si", 0.25, 0.75, 0.2572], ["Si", 0.5, 0.0, 0.2572], ["Si", 0.75, 0.25, 0.2572], ["Si", 0.5, 0.5, 0.2572], ["Si", 0.75, 0.75, 0.2572], ["Si", 0.125, 0.375, 0.2144], ["Si", 0.375, 0.125, 0.2144], ["Si", 0.125, 0.875, 0.2144], ["Si", 0.375, 0.625, 0.2144], ["Si", 0.625, 0.375, 0.2144], ["Si", 0.875, 0.125, 0.2144], ["Si", 0.625, 0.875, 0.2144], ["Si", 0.875, 0.625, 0.2144], ["Si", 0.0, 0.25, 0.1715], ["Si", 0.25, 0.0, 0.1715], ["Si", 0.0, 0.75, 0.1715], ["Si", 0.25, 0.5, 0.1715], ["Si", 0.5, 0.25, 0.1715], ["Si", 0.75, 0.0, 0.1715], ["Si", 0.5, 0.75, 0.1715], ["Si", 0.75, 0.5, 0.1715], ["Si", 0.125, 0.125, 0.1286], ["Si", 0.375, 0.375, 0.1286], ["Si", 0.125, 0.625, 0.1286], ["Si", 0.375, 0.875, 0.1286], ["Si", 0.625, 0.125, 0.1286], ["Si", 0.875, 0.375, 0.1286], ["Si", 0.625, 0.625, 0.1286], ["Si", 0.875, 0.875, 0.1286], ["Si", 0.005, 0.0021, 0.087], ["Si", 0.2504, 0.2462, 0.0851], ["Si", 0.0029, 0.5008, 0.0845], ["Si", 0.2504, 0.7471, 0.0861], ["Si", 0.5054, 0.9989, 0.0861], ["Si", 0.7461, 0.2539, 0.0843], ["Si", 0.5009, 0.4994, 0.0855], ["Si", 0.7482, 0.7473, 0.0835], ["Si", 0.1324, 0.3778, 0.0417], ["Si", 0.3781, 0.1177, 0.0434], ["Si", 0.136, 0.8826, 0.0445], ["Si", 0.3795, 0.628, 0.0428], ["Si", 0.6097, 0.3686, 0.0379], ["Si", 0.8818, 0.1303, 0.0455], ["Si", 0.6226, 0.8754, 0.0404], ["Si", 0.8843, 0.6302, 0.0401], ["Si", 0.9856, 0.2725, 0.0015], ["Si", 0.2965, 0.9603, 0.0016], ["Si", 0.9921, 0.7829, 0.0034], ["Si", 0.2819, 0.4806, 0.9999], ["Si", 0.47, 0.2537, 0.9952], ["Si", 0.7791, 0.9865, 0.0043], ["Si", 0.4619, 0.7837, 0.9983], ["Si", 0.7996, 0.5067, 0.9861], ["O", 0.8761, 0.6894, 0.6893], ["Al", 0.0594, 0.1712, 0.7612], ["O", 0.9778, 0.2795, 0.659], ["Mg", 0.515, 0.2425, 0.4889], ["Al", 0.744, 0.5194, 0.7989], ["O", 0.6857, 0.7464, 0.5587], ["O", 0.1195, 0.1426, 0.8112], ["Mg", 0.1108, 0.0938, 0.9305], ["Al", 0.9141, 0.7021, 0.7454], ["O", 0.9283, 0.2661, 0.7722], ["Al", 0.0277, 0.7866, 0.5912], ["O", 0.0882, 0.4821, 0.8105], ["Mg", 0.1123, 0.659, 0.5101], ["Al", 0.3064, 0.1721, 0.6616], ["Al", 0.8035, 0.642, 0.8926], ["O", 0.8367, 0.551, 0.8454], ["Mg", 0.5606, 0.8384, 0.9056], ["O", 0.2375, 0.3202, 0.6521], ["O", 0.4713, 0.6475, 0.5983], ["O", 0.042, 0.5271, 0.4768], ["Mg", 0.8827, 0.2108, 0.8365], ["Al", 0.1074, 0.3463, 0.6835], ["O", 0.6062, 0.6003, 0.7866], ["Mg", 0.636, 0.8273, 0.7511], ["O", 0.2793, 0.1783, 0.873], ["O", 0.1793, 0.8459, 0.5832], ["O", 0.7806, 0.0848, 0.8041], ["Mg", 0.8728, 0.8641, 0.5056], ["Al", 0.2701, 0.0788, 0.8237], ["O", 0.5713, 0.1668, 0.8522], ["Mg", 0.583, 0.2998, 0.685], ["Al", 0.5715, 0.5201, 0.6055], ["O", 0.0072, 0.1133, 0.5981], ["O", 0.7982, 0.9909, 0.5489], ["O", 0.2392, 0.5521, 0.9588], ["O", 0.8054, 0.4937, 0.5319], ["O", 0.6523, 0.1679, 0.7252], ["Mg", 0.9335, 0.109, 0.5353], ["Mg", 0.5139, 0.5897, 0.9047], ["Mg", 0.1555, 0.2945, 0.8429], ["Mg", 0.4917, 0.0911, 0.7419], ["O", 0.9654, 0.9962, 0.4799], ["O", 0.0387, 0.2396, 0.5129], ["Mg", 0.6532, 0.1306, 0.9173], ["O", 0.8598, 0.5515, 0.76], ["Mg", 0.7494, 0.5574, 0.6841], ["O", 0.627, 0.96, 0.6131], ["O", 0.0733, 0.7306, 0.7459], ["Mg", 0.8355, 0.6115, 0.5809], ["O", 0.6379, 0.5986, 0.4417], ["Mg", 0.0021, 0.4329, 0.7583], ["Mg", 0.311, 0.7322, 0.6102], ["Al", 0.3189, 0.8284, 0.8716], ["O", 0.1849, 0.7471, 0.891], ["Mg", 0.7056, 0.1304, 0.582], ["O", 0.0536, 0.8307, 0.6574], ["Al", 0.7038, 0.356, 0.538], ["O", 0.0168, 0.9682, 0.9072], ["Mg", 0.2167, 0.8051, 0.782], ["Mg", 0.5042, 0.252, 0.6021], ["O", 0.7502, 0.0474, 0.9592], ["O", 0.5767, 0.463, 0.5531], ["O", 0.8385, 0.9805, 0.6825], ["O", 0.4934, 0.4057, 0.6355], ["O", 0.4109, 0.2129, 0.7018], ["Al", 0.9855, 0.486, 0.8532], ["O", 0.2528, 0.0363, 0.9589], ["O", 0.54, 0.4194, 0.88], ["O", 0.5472, 0.9452, 0.7111], ["O", 0.0259, 0.5528, 0.8999], ["O", 0.0863, 0.4968, 0.7052], ["O", 0.141, 0.1197, 0.4447], ["O", 0.794, 0.5386, 0.9362], ["Mg", 0.6681, 0.052, 0.6747], ["Al", 0.1408, 0.5263, 0.5924], ["O", 0.4122, 0.9357, 0.8972], ["Mg", 0.9935, 0.0939, 0.6655], ["Mg", 0.3257, 0.2901, 0.7538], ["O", 0.5046, 0.1874, 0.9498], ["O", 0.6443, 0.1952, 0.6373], ["Al", 0.4362, 0.8304, 0.699], ["O", 0.4971, 0.6735, 0.5093], ["Al", 0.5209, 0.7441, 0.5563], ["O", 0.3628, 0.125, 0.7821], ["O", 0.3002, 0.2465, 0.4751], ["O", 0.8808, 0.3766, 0.9844], ["O", 0.7192, 0.5518, 0.6249], ["Mg", 0.8379, 0.9378, 0.9163], ["O", 0.3079, 0.3686, 0.8096], ["Mg", 0.1566, 0.9189, 0.6995], ["O", 0.991, 0.3264, 0.8657], ["Mg", 0.2801, 0.8915, 0.527], ["O", 0.6834, 0.9693, 0.8855], ["O", 0.227, 0.5854, 0.6379], ["O", 0.7126, 0.3624, 0.8102], ["O", 0.8912, 0.7732, 0.8961], ["O", 0.0285, 0.0385, 0.7321], ["Al", 0.644, 0.3139, 0.8587], ["O", 0.2624, 0.4879, 0.8759], ["O", 0.8154, 0.821, 0.7587], ["O", 0.3747, 0.4967, 0.7236], ["O", 0.4244, 0.7089, 0.8668], ["Al", 0.524, 0.5572, 0.7373], ["O", 0.4703, 0.4315, 0.4713], ["O", 0.2318, 0.5681, 0.5488], ["O", 0.3747, 0.3684, 0.9837], ["O", 0.5339, 0.7067, 0.7151], ["O", 0.7674, 0.2562, 0.8902], ["Mg", 0.9669, 0.4031, 0.5191], ["O", 0.7739, 0.7558, 0.4732], ["Mg", 0.3866, 0.34, 0.8663], ["O", 0.0593, 0.7432, 0.9608], ["O", 0.5403, 0.0849, 0.4631], ["O", 0.8648, 0.8201, 0.6108], ["Al", 0.4618, 0.9606, 0.6107], ["O", 0.2213, 0.7718, 0.4823], ["O", 0.8301, 0.2641, 0.567], ["Al", 0.7389, 0.8803, 0.5831], ["Al", 0.2497, 0.5166, 0.8211], ["Al", 0.9655, 0.273, 0.6016], ["Al", 0.1756, 0.1695, 0.5013], ["Mg", 0.9033, 0.3382, 0.9213], ["Al", 0.6487, 0.0234, 0.834], ["Mg", 0.4101, 0.5256, 0.523], ["Mg", 0.7473, 0.2406, 0.7669], ["Mg", 0.1747, 0.0335, 0.596], ["Mg", 0.8588, 0.9915, 0.7514], ["O", 0.3933, 0.858, 0.6468], ["O", 0.586, 0.8966, 0.8057], ["Mg", 0.3774, 0.0926, 0.9182], ["O", 0.0481, 0.3983, 0.5814], ["O", 0.6642, 0.4674, 0.0023], ["O", 0.0231, 0.228, 0.954], ["O", 0.9782, 0.7553, 0.5386], ["O", 0.0128, 0.6263, 0.6065], ["O", 0.2937, 0.8274, 0.7256], ["Mg", 0.5596, 0.7261, 0.8287], ["O", 0.4314, 0.8782, 0.5633], ["O", 0.88, 0.8794, 0.9884], ["Mg", 0.6775, 0.6196, 0.506], ["O", 0.6338, 0.4557, 0.7151], ["O", 0.1473, 0.2797, 0.7333], ["Mg", 0.2272, 0.6069, 0.7348], ["O", 0.3894, 0.1092, 0.6166], ["O", 0.2204, 0.0581, 0.5359], ["O", 0.3807, 0.9001, 0.4475], ["O", 0.5095, 0.7286, 0.953], ["Mg", 0.0583, 0.6421, 0.6675], ["Al", 0.043, 0.809, 0.9105], ["Mg", 0.3454, 0.4638, 0.6621], ["O", 0.1832, 0.0656, 0.6621], ["Al", 0.1791, 0.5879, 0.9106], ["O", 0.6542, 0.6904, 0.8813], ["O", 0.2563, 0.9163, 0.8284], ["O", 0.2823, 0.6435, 0.792], ["Al", 0.8923, 0.8375, 0.6651], ["O", 0.7027, 0.2937, 0.4823], ["O", 0.5861, 0.2283, 0.5486], ["O", 0.8863, 0.3831, 0.4447]]}, "structure_after_r2scan": {"lattice_angstrom": [[10.88, 0.0, 0.0], [0.0, 10.88, 0.0], [0.0, 0.0, 31.719]], "sites_fractional": [["Si", 0.0149, 0.0254, 0.4312], ["Si", 0.2445, 0.2249, 0.425], ["Si", 0.9891, 0.4829, 0.4291], ["Si", 0.2727, 0.7907, 0.4335], ["Si", 0.4826, 0.9923, 0.4283], ["Si", 0.7645, 0.2919, 0.4331], ["Si", 0.5132, 0.5045, 0.4272], ["Si", 0.7253, 0.7136, 0.4253], ["Si", 0.1299, 0.3739, 0.3873], ["Si", 0.3782, 0.1191, 0.3813], ["Si", 0.1222, 0.8792, 0.3885], ["Si", 0.3721, 0.6323, 0.3915], ["Si", 0.6247, 0.3749, 0.3835], ["Si", 0.8678, 0.1332, 0.3916], ["Si", 0.621, 0.8706, 0.3883], ["Si", 0.88, 0.6219, 0.3852], ["Si", 0.9981, 0.2496, 0.3446], ["Si", 0.245, 0.9976, 0.3418], ["Si", 0.0022, 0.7518, 0.3437], ["Si", 0.2527, 0.5041, 0.3451], ["Si", 0.5014, 0.2494, 0.3415], ["Si", 0.7497, 0.0001, 0.346], ["Si", 0.4972, 0.7491, 0.3439], ["Si", 0.7519, 0.5001, 0.3418], ["Si", 0.125, 0.125, 0.3001], ["Si", 0.375, 0.375, 0.3001], ["Si", 0.125, 0.625, 0.3001], ["Si", 0.375, 0.875, 0.3001], ["Si", 0.625, 0.125, 0.3001], ["Si", 0.875, 0.375, 0.3001], ["Si", 0.625, 0.625, 0.3001], ["Si", 0.875, 0.875, 0.3001], ["Si", 0.0, 0.0, 0.2572], ["Si", 0.25, 0.25, 0.2572], ["Si", 0.0, 0.5, 0.2572], ["Si", 0.25, 0.75, 0.2572], ["Si", 0.5, 0.0, 0.2572], ["Si", 0.75, 0.25, 0.2572], ["Si", 0.5, 0.5, 0.2572], ["Si", 0.75, 0.75, 0.2572], ["Si", 0.125, 0.375, 0.2144], ["Si", 0.375, 0.125, 0.2144], ["Si", 0.125, 0.875, 0.2144], ["Si", 0.375, 0.625, 0.2144], ["Si", 0.625, 0.375, 0.2144], ["Si", 0.875, 0.125, 0.2144], ["Si", 0.625, 0.875, 0.2144], ["Si", 0.875, 0.625, 0.2144], ["Si", 0.0, 0.25, 0.1715], ["Si", 0.25, 0.0, 0.1715], ["Si", 0.0, 0.75, 0.1715], ["Si", 0.25, 0.5, 0.1715], ["Si", 0.5, 0.25, 0.1715], ["Si", 0.75, 0.0, 0.1715], ["Si", 0.5, 0.75, 0.1715], ["Si", 0.75, 0.5, 0.1715], ["Si", 0.125, 0.125, 0.1286], ["Si", 0.375, 0.375, 0.1286], ["Si", 0.125, 0.625, 0.1286], ["Si", 0.375, 0.875, 0.1286], ["Si", 0.625, 0.125, 0.1286], ["Si", 0.875, 0.375, 0.1286], ["Si", 0.625, 0.625, 0.1286], ["Si", 0.875, 0.875, 0.1286], ["Si", 0.0048, 0.0019, 0.0864], ["Si", 0.249, 0.2469, 0.0848], ["Si", 0.0023, 0.5001, 0.0846], ["Si", 0.2508, 0.7456, 0.086], ["Si", 0.5049, 0.9989, 0.0861], ["Si", 0.7467, 0.2529, 0.0842], ["Si", 0.501, 0.4977, 0.0851], ["Si", 0.7469, 0.7479, 0.0835], ["Si", 0.1305, 0.3781, 0.0407], ["Si", 0.3735, 0.1138, 0.0438], ["Si", 0.1326, 0.8776, 0.044], ["Si", 0.3786, 0.6255, 0.0418], ["Si", 0.6075, 0.3623, 0.0386], ["Si", 0.8795, 0.1285, 0.0444], ["Si", 0.6201, 0.8742, 0.0396], ["Si", 0.8795, 0.6262, 0.0407], ["Si", 0.982, 0.2731, 0.001], ["Si", 0.2939, 0.9558, 0.0019], ["Si", 0.988, 0.7761, 0.0037], ["Si", 0.2816, 0.4782, 0.9983], ["Si", 0.4663, 0.2474, 0.9955], ["Si", 0.7773, 0.9832, 0.0031], ["Si", 0.4589, 0.7822, 0.9975], ["Si", 0.7944, 0.5047, 0.9862], ["O", 0.8635, 0.6848, 0.6868], ["Al", 0.053, 0.1642, 0.7578], ["O", 0.9707, 0.2728, 0.6559], ["Mg", 0.5109, 0.2421, 0.4866], ["Al", 0.7385, 0.5138, 0.7979], ["O", 0.6742, 0.7444, 0.5545], ["O", 0.1173, 0.1361, 0.8071], ["Mg", 0.0946, 0.0748, 0.9368], ["Al", 0.905, 0.6971, 0.7428], ["O", 0.9214, 0.2591, 0.7684], ["Al", 0.0187, 0.7824, 0.5903], ["O", 0.0787, 0.4789, 0.8082], ["Mg", 0.1041, 0.6574, 0.5089], ["Al", 0.2973, 0.165, 0.6582], ["Al", 0.7889, 0.6357, 0.8913], ["O", 0.8285, 0.5421, 0.8455], ["Mg", 0.5474, 0.8343, 0.9022], ["O", 0.2303, 0.3135, 0.6486], ["O", 0.46, 0.6425, 0.5916], ["O", 0.0397, 0.5241, 0.4752], ["Mg", 0.869, 0.2108, 0.8326], ["Al", 0.1002, 0.3401, 0.6802], ["O", 0.5982, 0.59, 0.7846], ["Mg", 0.6294, 0.8249, 0.7484], ["O", 0.2813, 0.1719, 0.8679], ["O", 0.1703, 0.8403, 0.5804], ["O", 0.7695, 0.081, 0.8013], ["Mg", 0.8673, 0.8601, 0.5035], ["Al", 0.2655, 0.0701, 0.8203], ["O", 0.5653, 0.1653, 0.8505], ["Mg", 0.5772, 0.2952, 0.6812], ["Al", 0.5628, 0.518, 0.5996], ["O", 0.9993, 0.1071, 0.595], ["O", 0.7914, 0.9869, 0.5462], ["O", 0.2462, 0.546, 0.9551], ["O", 0.8029, 0.4898, 0.5294], ["O", 0.6442, 0.163, 0.7215], ["Mg", 0.9269, 0.1046, 0.5324], ["Mg", 0.5014, 0.5844, 0.9022], ["Mg", 0.1512, 0.2849, 0.8409], ["Mg", 0.4853, 0.0852, 0.7377], ["O", 0.964, 0.9905, 0.478], ["O", 0.0307, 0.236, 0.5104], ["Mg", 0.649, 0.1276, 0.9165], ["O", 0.8547, 0.5485, 0.7601], ["Mg", 0.7296, 0.5625, 0.6789], ["O", 0.6178, 0.9565, 0.6096], ["O", 0.0648, 0.7269, 0.7403], ["Mg", 0.8292, 0.6119, 0.5772], ["O", 0.6355, 0.5931, 0.4395], ["Mg", 0.9949, 0.4283, 0.7556], ["Mg", 0.3016, 0.7247, 0.6057], ["Al", 0.3046, 0.8199, 0.869], ["O", 0.172, 0.7329, 0.8883], ["Mg", 0.6991, 0.1276, 0.5787], ["O", 0.0407, 0.8264, 0.6532], ["Al", 0.7, 0.3537, 0.535], ["O", 0.0094, 0.9556, 0.9071], ["Mg", 0.2076, 0.7971, 0.778], ["Mg", 0.4958, 0.2452, 0.5992], ["O", 0.7482, 0.0396, 0.957], ["O", 0.5748, 0.466, 0.5469], ["O", 0.8286, 0.9759, 0.6796], ["O", 0.486, 0.4028, 0.6297], ["O", 0.4032, 0.2061, 0.6979], ["Al", 0.9787, 0.4774, 0.8515], ["O", 0.2494, 0.0304, 0.9588], ["O", 0.5323, 0.416, 0.8765], ["O", 0.5394, 0.9383, 0.7076], ["O", 0.0203, 0.5267, 0.9011], ["O", 0.078, 0.4897, 0.7022], ["O", 0.1375, 0.1181, 0.4428], ["O", 0.7806, 0.5454, 0.9375], ["Mg", 0.6596, 0.0472, 0.671], ["Al", 0.133, 0.5228, 0.5907], ["O", 0.3972, 0.9289, 0.8944], ["Mg", 0.9859, 0.0871, 0.6624], ["Mg", 0.3165, 0.2783, 0.7499], ["O", 0.4989, 0.1797, 0.9498], ["O", 0.6364, 0.1903, 0.6339], ["Al", 0.4319, 0.8211, 0.6946], ["O", 0.4863, 0.6726, 0.5037], ["Al", 0.5105, 0.7429, 0.5506], ["O", 0.3588, 0.1154, 0.7785], ["O", 0.2927, 0.2475, 0.4743], ["O", 0.8805, 0.3776, 0.9821], ["O", 0.7081, 0.5524, 0.6199], ["Mg", 0.8289, 0.9291, 0.9128], ["O", 0.3009, 0.3623, 0.804], ["Mg", 0.1475, 0.9085, 0.6957], ["O", 0.9845, 0.3164, 0.8616], ["Mg", 0.272, 0.8904, 0.523], ["O", 0.6729, 0.9655, 0.8832], ["O", 0.2195, 0.5812, 0.6364], ["O", 0.711, 0.3548, 0.8087], ["O", 0.8824, 0.7626, 0.8945], ["O", 0.0208, 0.0314, 0.7287], ["Al", 0.6402, 0.311, 0.8577], ["O", 0.2537, 0.4751, 0.8715], ["O", 0.8073, 0.8173, 0.756], ["O", 0.3711, 0.4934, 0.7188], ["O", 0.4121, 0.7023, 0.8642], ["Al", 0.5193, 0.5499, 0.7343], ["O", 0.464, 0.4288, 0.4682], ["O", 0.2243, 0.5681, 0.5476], ["O", 0.3722, 0.3625, 0.9838], ["O", 0.5337, 0.6994, 0.7115], ["O", 0.7625, 0.2556, 0.8898], ["Mg", 0.962, 0.4001, 0.5164], ["O", 0.7693, 0.7498, 0.4721], ["Mg", 0.3864, 0.3275, 0.8586], ["O", 0.0526, 0.734, 0.9606], ["O", 0.5331, 0.0802, 0.464], ["O", 0.8512, 0.8126, 0.6083], ["Al", 0.4531, 0.9545, 0.607], ["O", 0.2125, 0.7679, 0.48], ["O", 0.8243, 0.26, 0.5643], ["Al", 0.7288, 0.876, 0.5796], ["Al", 0.2414, 0.5085, 0.8168], ["Al", 0.96, 0.2676, 0.5986], ["Al", 0.1682, 0.1673, 0.4995], ["Mg", 0.909, 0.3355, 0.919], ["Al", 0.6389, 0.0198, 0.8315], ["Mg", 0.3997, 0.5257, 0.5191], ["Mg", 0.7397, 0.2376, 0.7627], ["Mg", 0.1661, 0.0266, 0.5932], ["Mg", 0.8512, 0.987, 0.7485], ["O", 0.3885, 0.8485, 0.6426], ["O", 0.5771, 0.8909, 0.8035], ["Mg", 0.3688, 0.088, 0.9161], ["O", 0.0439, 0.3931, 0.5791], ["O", 0.6608, 0.4576, 0.0018], ["O", 0.021, 0.2236, 0.9539], ["O", 0.9679, 0.7503, 0.5377], ["O", 0.0046, 0.621, 0.6047], ["O", 0.2876, 0.8127, 0.7206], ["Mg", 0.5469, 0.7186, 0.8255], ["O", 0.4222, 0.8764, 0.5591], ["O", 0.878, 0.8749, 0.9888], ["Mg", 0.6684, 0.6117, 0.5038], ["O", 0.629, 0.4497, 0.7115], ["O", 0.1409, 0.2706, 0.7292], ["Mg", 0.2261, 0.6048, 0.7292], ["O", 0.3811, 0.1026, 0.6134], ["O", 0.2116, 0.0545, 0.5337], ["O", 0.3732, 0.8989, 0.4469], ["O", 0.5025, 0.7291, 0.9515], ["Mg", 0.0461, 0.6367, 0.666], ["Al", 0.0335, 0.7961, 0.9101], ["Mg", 0.3393, 0.4569, 0.6582], ["O", 0.1758, 0.0571, 0.6589], ["Al", 0.1737, 0.572, 0.9079], ["O", 0.6418, 0.6853, 0.8783], ["O", 0.2465, 0.9072, 0.825], ["O", 0.2741, 0.6357, 0.7876], ["Al", 0.8796, 0.8323, 0.6622], ["O", 0.6996, 0.2901, 0.4798], ["O", 0.5805, 0.2295, 0.5462], ["O", 0.8832, 0.3818, 0.4429]]}, "definitions": "The barrier for holes is the channel's valence edge less the insulator's, and that for electrons is the insulator's conduction edge less the channel's. By our own rule, the glass's valence edge passes over one filled level for every 20 anions, which in oxides usually puts it 0.2 to 0.7 eV under the highest, and with nitrogen can put it further. Its conduction edge passes over up to as many empty levels that are spread over fewer than ten atoms.", "run_times": ["r²SCAN and HSE06 on the channel's crystal in our DFT code (8 atoms): 26 s on 16 vCPUs (Intel Xeon).", "melt, quench and vibrations of the glass with PET-MAD, 6 runs (132 atoms): 1,480 to 3,333 s each on 4 vCPUs (AMD EPYC, Intel Xeon).", "r²SCAN relaxation of the glass in our DFT code, 6 runs (132 atoms): 103 to 296 s each on 16 vCPUs (AMD EPYC).", "levels of the glass in our DFT code, once with HSE06 and twice with dielectric-dependent PBE0, 6 runs (132 atoms): 271 to 443 s each on 16 vCPUs (AMD EPYC).", "melt and quench of the insulator on the channel with PET-MAD, 10 runs (247 atoms): 664 to 3,543 s each on 16 vCPUs (AMD EPYC, Intel Xeon).", "r²SCAN relaxation of the stack in our DFT code, 10 runs (247 atoms): 98 to 469 s each on 16 vCPUs (AMD EPYC, Intel Xeon)."]}